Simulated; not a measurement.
{"formula": "PdCuAu", "space_group": "I4mm", "property": "orbital make-up of the electronic states", "method": {"name": "r²SCAN, with Löwdin's projections of the states", "program": "our DFT code", "known_error": "In our tests on 61 crystals, our DFT code and VASP agreed within 0.05 eV on a centre and 1 point on a share nine times in ten, but another choice of orbitals often changes a share by 10 to 60% of itself, and typically moves a centre by 0.1 eV, or by 0.3 for an early metal's d and 0.7 for a metal's p."}, "notes": ["Our DFT code projects the states on free atoms' orbitals, made orthogonal by Löwdin's method, and our own script averages over energy, so counts and shares are approximate.", "A shell's centre is the mean energy of the middle 80% of its filled states, over all its element's atoms, and its marks are the means around their 10% and 90% points. Its count includes its share of the bonds, so a formally empty shell has one too.", "Energies are from the Fermi level, and states are counted down to −12 eV. A shell may have gaps between its marks, so its centre is a mean and needn't be a level. Weight in a distant band can pull a mark far out, and the centre too.", "Densities of states are of both spins, and are converged to about 5%, except beside narrow peaks and in dips. Those at the Fermi level are averaged over about 0.1 eV, so beside a steep edge they take in its tail.", "These states are calculated without spin–orbit coupling, which would split Au 5d."], "caution": "Some of these results are doubtful; see the notes after them.", "structure": {"cell": {"a": 2.904, "c": 10.394}, "sites": [["Pd", "2a", 0, 0, 0], ["Cu", "2a", 0, 0, 0.3491], ["Au", "2a", 0, 0, 0.688]], "relaxed_in": "r²SCAN", "starting_structure": "a calculated one from the Alexandria database"}, "values": {"filled_shells": {"Pd 4d": {"electrons_per_atom": 9.5, "centre_eV": -2.35, "lower_mark_eV": -4.7, "upper_mark_eV": -0.7}, "Cu 3d": {"electrons_per_atom": 9.8, "centre_eV": -2.25, "lower_mark_eV": -4.1, "upper_mark_eV": -1.0}, "Au 5d": {"electrons_per_atom": 9.7, "centre_eV": -4.36, "lower_mark_eV": -6.0, "upper_mark_eV": -1.8}}, "states_at_the_fermi_level_per_eV_per_atom": 0.29, "mean_states_per_eV_per_atom_in_ranges_from_the_fermi_level": {"−1.5 to 0 eV": 1.43, "−0.3 to 0 eV": 0.36, "0 to 0.3 eV": 0.27, "0 to 1.5 eV": 0.26}, "shares_at_the_fermi_level_percent": {"Pd 4d": 32, "Cu 3d": 15, "Au 5d": 10, "the rest": 43}, "states_at_the_fermi_level_per_eV_per_atom_of_its_element": {"Pd 4d": 0.28, "Cu 3d": 0.13, "Au 5d": 0.086}}, "ground_state": {"method": "r²SCAN", "program": "our DFT code", "energy_above_hull_meV_per_atom": 20, "magnetic_order": "none"}, "notes_on_the_results": {"notes": ["Within 1.5 eV of the Fermi level the density of states, per eV and atom and averaged over about 0.1 eV, is highest (2.37) at the lower end of that range. Within 1.5 eV of the Fermi level it is lowest (0.24) at +0.75 eV.", "The rest of the states lies in shells that aren't named, such as most elements' outer s, or in no orbital, as between the atoms. At the Fermi level it is so large that the named shells are a poor description. Most metals' empty p shells aren't projected on, so their neighbours' counts and shares take in part of that weight."]}, "run_times": {"this_property": ["Our DFT code, r²SCAN single point with density of states (3 atoms, 13×13×13 k-mesh, 23×23×23 k-mesh for the density of states): 43 s on 4 vCPUs (AMD EPYC)."]}}